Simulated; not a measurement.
{"formula": "Cs3WF6", "space_group": "P4/mnc", "property": "magnetic ground state among collinear orders", "method": {"name": "r²SCAN+U (U = 3 eV on W)", "program": "dft", "known_error": "On oxides and halides with a U in our tests, it told rightly whether a magnet has a net moment or is an antiferromagnet in 158 of 184, missed measured ordered moments by 0.3 μB on average, and gave an order to 10 of 11 that really have none. Its competing phases and elements may have used any of our builds. Put on one zero, their energies agreed within 0.13 meV per atom in nine of ten, but about one magnetic run in fifty ended in another state."}, "notes": ["The moments are spins alone, and a site's is that within a sphere whose radius is about 0.4 of its atom's shortest bond. That holds only a third to three quarters of a 4d or 5d ion's spin.", "A label such as F1 counts that element's sites, in the structure's order.", "The values with spin–orbit coupling rest on a further run, with no atom moved and the spins started along c. All the others leave it out.", "The gap in r²SCAN+U may be too narrow, but a U on Mo or W can also open a gap in a crystal that is really a metal.", "The magnetic orders were compared without spin–orbit coupling, which is strong on W, and can change which is lowest."], "caution": "Some of these results are doubtful; see the notes after them.", "values": {"magnetic_order": "ferromagnetic", "kind_of_order_is_decided_in_this_method": false, "net_moment_μB_per_formula_unit": 3.0, "magnetisation_T": 0.16, "site_moments_μB": {"W": 1.52, "F1": 0.03, "F2": 0.04}, "with_spin_orbit": {"sizes_of_spin_moments_μB": {"W": 1.5}, "net_spin_moment_μB_per_formula_unit": 2.96}, "without_it_on_the_same_k_points": {"sizes_of_spin_moments_μB": {"W": 1.52}, "net_spin_moment_μB_per_formula_unit": 3.0}, "list_of_orders": [{"order": "spins opposed in none of the W–W pairs at 6.72 Å and all at 6.86 Å", "energy_meV_per_magnetic_atom": -0.1}, {"order": "spins opposed in all of the W–W pairs at 6.72 Å and half at 6.86 Å", "energy_meV_per_magnetic_atom": -0.1}, {"order": "spins opposed in none of the W–W pairs at 6.72 Å and half at 6.86 Å", "energy_meV_per_magnetic_atom": -0.1}, {"order": "spins opposed in half of the W–W pairs at 6.72 Å and half at 6.86 Å", "energy_meV_per_magnetic_atom": 0.0}, {"order": "parallel spins", "energy_meV_per_magnetic_atom": 0}]}, "structure": {"cell": {"a": 6.723, "c": 9.898}, "sites": [["Cs", "2a", 0, 0, 0], ["Cs", "4d", 0, 0.5, 0.25], ["W", "2b", 0, 0, 0.5], ["F", "4e", 0, 0, 0.289], ["F", "8h", 0.2225, 0.363, 0]], "relaxed_in": "r²SCAN+U (U = 3 eV on W)", "starting_structure": "a calculated one from the Alexandria database"}, "ground_state": {"method": "r²SCAN+U", "program": "dft", "energy_above_hull_meV_per_atom": 11}, "notes_on_the_results": {"notes": ["By their coarse meshes of k-points, the list's energies can be several meV off.", "The lowest orders that were compared lie within 1 meV per magnetic atom of each other, so in this method the crystal would order only below about 10 K, if at all, unless other pairs of spins couple more strongly.", "The lowest calculated mixture of competing phases rests on the fitted energy of W, with which that metal's compounds are usually off by 0.1 eV for each of its atoms, and seldom by over 0.3. Alloys and other metal-rich compounds of W are left out in r²SCAN+U, and one of them might lower the mixture.", "The magnetic order is undecided, since the lowest states are too close to rank with confidence. One of them has opposed spins and no net moment, and the values are for another.", "No state is clearly lower than this one, of those found from six collinear starts. The list's distances and energies, per W, are from rougher runs with fewer k-points, on the structure relaxed from parallel spins. With the full k-points, and relaxed only where that promised a gain, the best other state lies 0.1 meV per W lower. That is so slight that parallel spins are shown by convention. The gap depends on the order: in r²SCAN+U and on the same k-points, another state, with opposed spins and no net moment, has a gap that is 0.11 eV wider. The list leaves out the state without moments, which lies at +3153."]}}